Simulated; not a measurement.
{"formula": "Cs2HgSn3Se8", "space_group": "P2_12_12_1", "property": "relaxed structure and ground state", "method": {"name": "r²SCAN", "program": "dft", "spin_orbit_shift_from": {"band gap": "r²SCAN+SOC", "formation energy": "r²SCAN+SOC"}, "in_general": "The crystal is relaxed with density functional theory in a plane-wave PAW code, using r²SCAN, a meta-GGA functional, with spin. DFT starts from a learned potential's guess (PET-MAD or PET-OMat) where that lies near the starting structure, and from the starting structure too where the guess goes far. A few collinear magnetic orders are tried wherever a moment survives, and the relaxation keeps the starting symmetry unless such an order lowers it. All this is at 0 K, for perfectly ordered crystals, without zero-point energy, spin–orbit coupling, a Hubbard U or long-range dispersion forces."}, "structure": {"cell": {"a": 8.067, "b": 13.093, "c": 18.776}, "sites": [["Cs", "4a", 0.2418, 0.1941, 0.158], ["Cs", "4a", 0.249, 0.1246, 0.5499], ["Hg", "4a", 0.0182, 0.999, 0.3476], ["Sn", "4a", 0.0126, 0.4772, 0.6533], ["Sn", "4a", 0.2335, 0.4313, 0.9843], ["Sn", "4a", 0.2358, 0.4469, 0.3224], ["Se", "4a", 0.0027, 0.1097, 0.9496], ["Se", "4a", 0.008, 0.1002, 0.7385], ["Se", "4a", 0.024, 0.8795, 0.2305], ["Se", "4a", 0.0307, 0.873, 0.4607], ["Se", "4a", 0.2342, 0.6314, 0.1578], ["Se", "4a", 0.2353, 0.6224, 0.9511], ["Se", "4a", 0.236, 0.8632, 0.8511], ["Se", "4a", 0.2367, 0.6378, 0.3567]], "relaxed_in": "r²SCAN", "starting_structure": "a measured one from the Crystallography Open Database", "before_relaxation": {"space_group": "P2_12_12_1", "cell": {"a": 7.92, "b": 12.666, "c": 18.538}, "sites": [["Cs", "4a", 0.2402, 0.1832, 0.1584], ["Cs", "4a", 0.2488, 0.1242, 0.5498], ["Hg", "4a", 0.0189, 0.9973, 0.3472], ["Sn", "4a", 0.01, 0.4798, 0.6531], ["Sn", "4a", 0.2326, 0.4255, 0.9847], ["Sn", "4a", 0.2382, 0.4464, 0.3223], ["Se", "4a", 0.0059, 0.1164, 0.9496], ["Se", "4a", 0.0127, 0.1059, 0.7381], ["Se", "4a", 0.027, 0.8781, 0.2291], ["Se", "4a", 0.0354, 0.8682, 0.4592], ["Se", "4a", 0.2345, 0.6315, 0.1593], ["Se", "4a", 0.2362, 0.6218, 0.9526], ["Se", "4a", 0.2376, 0.8602, 0.8518], ["Se", "4a", 0.2431, 0.6429, 0.3557]]}}, "values": {"volume_Å3_per_atom": 35.41, "density_g_per_cm3": 4.87, "formation_energy_eV_per_atom": -0.727, "cohesive_energy_eV_per_atom": 3.0, "band_gap_eV": 1.56, "least_direct_gap_eV": 1.57, "formation_energy_with_spin_orbit_eV_per_atom": -0.728, "band_gap_with_spin_orbit_eV": 1.5, "magnetic_order": "none"}, "measured": ["Measured at an unlisted temperature: a = 7.920 Å, b = 12.666 Å and c = 18.538 Å (Morris et al., Chemistry of Materials, 2013; COD 4001815). The relaxed volume is 6.6% larger. In the measured cell, the relaxed fractional coordinates put every atom within 0.14 Å of its measured place. One Cs atom's nearest Cs in the measured crystal lies at 4.38 Å, and in the relaxed one those two lie 4.64 Å apart. Either the calculation or the measurement may be at fault, since published coordinates are often much less sure than the cell."], "notes_on_the_results": {"notes": ["Relaxed Cs₂HgSn₃Se₈: space group P2_12_12_1, 56 atoms in the primitive cell, 35.41 Å³ per atom, 4.87 g/cm³", "Neighbours: Cs1 has 11 Se at 3.71 to 4.68 Å, 2 Sn at 4.50 and 4.53 Å and 1 Hg at 4.51 Å [1 more Se at 5.23 Å]. Cs2 has 9 Se at 3.74 to 4.16 Å. Hg has 4 Se (2 at 2.68, 1 at 2.69 and 1 at 2.70 Å) [HgSe₄ tetrahedron, angles 97 to 117°]. Sn1, Sn2 and Sn3 have 4 Se at 2.48 to 2.60 Å [SnSe₄ tetrahedron, angles 96 to 117°]. Se1 and Se6 have 2 Sn at 2.56 to 2.60 Å (83 to 100° apart) and 3 Cs at 3.80 to 4.50 Å. Se2 and Se8 have 2 Sn at 2.55 to 2.60 Å (84 to 98° apart) and 2 Cs at 3.94 to 4.28 Å. Se3 and Se7 have 1 Sn at 2.48 to 2.50 Å, 1 Hg at 2.68 to 2.70 Å (Sn–Se–Hg 96 to 101°) and 2 Cs at 3.71 to 3.86 Å. Se4 has 1 Sn at 2.49 Å, 1 Hg at 2.69 Å (Sn–Se–Hg 96°) and 3 Cs (1 at 3.91, 1 at 4.09 and 1 at 4.23 Å). Se5 has 1 Sn at 2.49 Å, 1 Hg at 2.68 Å (Sn–Se–Hg 105°) and 1 Cs at 3.79 Å. The shortest Sn–Sn distance is 3.44 Å and Hg–Sn 3.85 Å.", "Formation energy: −0.727 eV per atom, from bcc Cs (space group Im-3m), solid Hg (space group R-3m), grey Sn (space group Fd-3m) and trigonal Se (space group P3_121).", "Magnetism: no moments survive from a start with parallel spins.", "Band gap (r²SCAN): 1.56 eV, indirect, from a point near k = (0, 0.22, 0) to Γ. At their nearest, the two edges' k-points lie 0.11 Å⁻¹ apart. The least direct gap is 1.57 eV, at Γ. Here k is in the reciprocal axes of the conventional cell.", "Band gap in r²SCAN, with spin–orbit coupling: 1.50 eV, against 1.56 eV without it. With it the gap is direct, or nearly so.", "In r²SCAN the coupling lowers the formation energy by 0.001 eV per atom, to −0.728."]}, "run_times": {"this_calculation": ["The learned potential PET-MAD, first guess at the structure, which DFT may not use (56 atoms): 12 s on 4 vCPUs (AMD EPYC).", "r²SCAN single point (56 atoms, 6 k-points, spin-polarised): 52 s on 16 vCPUs (AMD EPYC).", "r²SCAN single point (56 atoms, 4 k-points): 45 s on 4 vCPUs (AMD EPYC).", "r²SCAN relaxation, 3 runs (56 atoms): from 42 s (6 k-points, 2 steps) to 79 s (24 k-points, 2 steps) on 16 vCPUs (AMD EPYC), summing to 3.3 min.", "r²SCAN single point with band energies, 2 runs (56 atoms, 6 k-points): 98 s (bands at 23 k-points) and 1.9 min (bands at 28 k-points) on 16 vCPUs (AMD EPYC).", "r²SCAN+SOC single point with band energies (56 atoms, 4 k-points, bands at 14 k-points): 12 min on 16 vCPUs (Intel Xeon).", "Together these used 5.4 vCPU-hours."]}}